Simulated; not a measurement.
{"formula": "AcInSe3", "space_group": "C2/m", "property": "orbital make-up of the electronic states", "method": {"name": "r²SCAN+rVV10, with Löwdin's projections of the states", "program": "our DFT code", "known_error": "In our tests on 61 crystals, our DFT code and VASP agreed within 0.05 eV on a centre and 1 point on a share nine times in ten, but another choice of orbitals often changes a share by 10 to 60% of itself, and typically moves a centre by 0.1 eV, or by 0.3 for an early metal's d and 0.7 for a metal's p."}, "notes": ["Our DFT code projects the states on free atoms' orbitals, made orthogonal by Löwdin's method, and our own script averages over energy, so counts and shares are approximate.", "A shell's centre is the mean energy of the middle 80% of its filled states, over all its element's atoms, and its marks are the means around their 10% and 90% points. Its count includes its share of the bonds, so a formally empty shell has one too.", "Energies are from the valence-band top, and states are counted down to −12 eV, or −17 for In 5s, In 5p, Ac 6d and Se 4p. A shell may have gaps between its marks, so its centre is a mean and needn't be a level. Weight in a distant band can pull a mark far out, and the centre too.", "The shares of the highest filled and the lowest empty state are means over any states that are degenerate with them. Those within 0.3 eV can differ, since a flatter band nearby can outweigh that state.", "The rest of the states lies in shells that aren't named, such as most elements' outer s, or in no orbital, as between the atoms. Most metals' empty p shells aren't projected on, so their neighbours' counts and shares take in part of that weight.", "The d shell of Ac is wide enough to take in part of the neighbours' states, so its weight in the filled states can be too high.", "The f shell of Ac is empty in the free atom, so its count is mixed in from other states, and its weight in the filled states depends much on the projection.", "r²SCAN puts the empty f levels of Ac too low, so their share of the lowest empty states can be too high.", "These states are calculated without spin–orbit coupling, which would split In 5p and Se 4p.", "The remaining notes are on the crystal's structure and ground state.", "The gap in r²SCAN+rVV10 is typically 20 to 30% too narrow, by our tests.", "With spin–orbit coupling a gap in r²SCAN+rVV10 is usually too narrow, so it needn't be nearer the real one than the gap without."], "values": {"filled_shells": {"In 5s": {"electrons_per_atom": 1.0, "centre_eV": -5.98, "lower_mark_eV": -12.4, "upper_mark_eV": -3.6}, "In 5p": {"electrons_per_atom": 1.6, "centre_eV": null, "lower_mark_eV": null, "upper_mark_eV": -1.5}, "Ac 6d": {"electrons_per_atom": 1.7, "centre_eV": null, "lower_mark_eV": null, "upper_mark_eV": -0.9}, "Ac 5f": {"electrons_per_atom": 0.4, "centre_eV": -2.67, "lower_mark_eV": -10.3, "upper_mark_eV": -0.6}, "Se 4p": {"electrons_per_atom": 4.6, "centre_eV": -1.95, "lower_mark_eV": -4.3, "upper_mark_eV": -0.6}}, "shares_within_0.3_eV_of_the_valence_band_top_percent": {"Se 4p": 91, "Ac 5f": 2, "Ac 6d": 2, "In 5p": 1, "In 5s": 1, "the rest": 3}, "shares_within_0.3_eV_of_the_conduction_band_bottom_percent": {"In 5s": 36, "Ac 6d": 22, "Se 4p": 22, "Ac 5f": 3, "In 5p": 3, "the rest": 13}, "shares_of_the_highest_filled_state_percent": {"Se 4p": 93, "In 5s": 2, "Ac 5f": 2, "the rest": 3}, "shares_of_the_lowest_empty_state_percent": {"In 5s": 39, "Ac 6d": 25, "Se 4p": 19, "Ac 5f": 3, "In 5p": 2, "the rest": 12}}, "structure": {"cell": {"a": 13.61, "b": 9.636, "c": 4.55, "beta": 89.76}, "sites": [["In", "4g", 0, 0.1945, 0], ["Ac", "4i", 0.266, 0, 0.2315], ["Se", "4i", 0.1039, 0, 0.7345], ["Se", "8j", 0.1448, 0.3036, 0.2691]], "relaxed_in": "r²SCAN+rVV10", "starting_structure": "a calculated one from the Alexandria database"}, "ground_state": {"method": "r²SCAN+rVV10", "program": "our DFT code", "energy_above_hull_meV_per_atom": 49, "magnetic_order": "none"}, "notes_on_the_results": {"notes": ["Part of In 5p lies far down, among the s bands, which pull its lower mark down to −12.8 eV, and can pull its centre too, which comes out at −5.21 eV, so neither is given as a value.", "Part of Ac 6d lies far down, among the s bands, which pull its lower mark down to −12.0 eV, and can pull its centre too, which comes out at −3.53 eV, so neither is given as a value."]}, "run_times": {"this_property": ["Our DFT code, r²SCAN+rVV10 single point with density of states (10 atoms, 96 k-points, 588-point k-mesh for the density of states): 39 s on 16 vCPUs (Intel Xeon)."]}}